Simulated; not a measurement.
{"formula": "Cu2AlS3", "space_group": "Cc", "property": "electric field gradients and quadrupole couplings", "method": {"name": "r²SCAN", "program": "dft", "known_error": "In our tests on 74 crystals, 83 quadrupole couplings of various elements lay typically 10% from the measured ones, and within 25% four times in five, though small ones can be far off."}, "notes": ["The gradients are for atoms at rest. Vzz is the tensor's principal value of largest size. A coupling is the size of eQVzz/h, for the isotope's tabulated quadrupole moment Q (Stone, IAEA, INDC(NDS)-0833, 2021). A site's number counts its element's sites in the structure's order."], "caution": "Some of these results are doubtful; see the notes after them.", "structure": {"cell": {"a": 6.46, "b": 11.163, "c": 6.399, "beta": 109.7}, "sites": [["Cu", "4a", 0, 0.083, 0], ["Cu", "4a", 0.0138, 0.249, 0.502], ["Al", "4a", 0.0166, 0.4147, 0.0103], ["S", "4a", 0.385, 0.0814, 0.1309], ["S", "4a", 0.3864, 0.2499, 0.6276], ["S", "4a", 0.386, 0.4155, 0.127]], "relaxed_in": "r²SCAN", "starting_structure": "a calculated one from the Alexandria database"}, "values": {"sites": {"Cu1": {"Vzz_1e21_V_per_m2": -1.69, "asymmetry": 0.69, "Vzz_axis": "along a", "isotope": "63Cu", "quadrupole_coupling_size_MHz": 8.97, "highest_NQR_line_MHz": 4.83}, "Cu2": {"Vzz_1e21_V_per_m2": 1.28, "asymmetry": 0.61, "Vzz_axis": "towards a neighbouring S", "isotope": "63Cu", "quadrupole_coupling_size_MHz": 6.78, "highest_NQR_line_MHz": 3.59}, "Al": {"Vzz_1e21_V_per_m2": -0.85, "asymmetry": 0.83, "isotope": "27Al", "quadrupole_coupling_size_MHz": 3.01, "highest_NQR_line_MHz": 0.819}, "S1": {"Vzz_1e21_V_per_m2": -3.09, "asymmetry": 0.88, "isotope": "33S", "quadrupole_coupling_size_MHz": 5.19, "highest_NQR_line_MHz": 2.91}, "S2": {"Vzz_1e21_V_per_m2": -1.33, "asymmetry": 0.8, "isotope": "33S", "quadrupole_coupling_size_MHz": 2.23, "highest_NQR_line_MHz": 1.23}, "S3": {"Vzz_1e21_V_per_m2": -1.76, "asymmetry": 0.24, "isotope": "33S", "quadrupole_coupling_size_MHz": 2.95, "highest_NQR_line_MHz": 1.49}}}, "ground_state": {"method": "r²SCAN", "program": "dft", "energy_above_hull_meV_per_atom": 3, "magnetic_order": "none"}, "notes_on_the_results": {"notes": ["At Cu1, a coarser mesh of k-points changes the gradient by 5%.", "At Cu2, a coarser mesh of k-points changes the gradient by 12%.", "By Löwdin's projections, Cu1's d orbitals hold 9.67 electrons, and dxy + dx²−y² − (dxz + dyz)/2 − dz² is −0.08, with z along the axis of Vzz; Cu2's d orbitals hold 9.68 electrons, and dxy + dx²−y² − (dxz + dyz)/2 − dz² is +0.04, with z along the axis of Vzz. These counts move charge from anions to cations, so they compare only between sites with like neighbours, and to about 0.03 electron. A positive imbalance makes Vzz more positive, but uneven p orbitals, which aren't counted, often outweigh it.", "At Al, S1, S2 and S3, a coarser mesh of k-points may change the gradient by up to a quarter, or by 0.04 × 10²¹ V/m² where it is small.", "Where the asymmetry is near 1, Vzz's sign and axis say little."]}, "run_times": {"this_property": ["r²SCAN single point with electric field gradients, 2 runs (12 atoms): 24 s (8×8×8 k-mesh) and 54 s (10×10×10 k-mesh) on 16 vCPUs (AMD EPYC).", "r²SCAN single point (12 atoms, 8×8×8 k-mesh): 54 s on 16 vCPUs (AMD EPYC).", "Together these used 35 vCPU-minutes."]}}